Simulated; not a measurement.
{"material": "amorphous SiO₂/largely crystalline HfO₂ with an oxide layer of 50% Lu and 50% Ti", "family": "dipole layers between amorphous silica and largely crystalline hafnia", "design": {"dopant": "Lu", "codopant": "Ti", "share": 50}, "added_cations_1e14_per_cm2": {"Lu": 3.63, "Ti": 3.63}, "method": "Learned potentials made this structure. NEP89 quenched the two films, and PET-MAD relaxed them, and then, with every mass set to 25 u, melted the middle of the stack at 5000 K, held it at 3200 K for 4.5 ps, cooled it to 1400 K in 9 ps and then to 100 K, and relaxed it. r²SCAN at 500 eV (PAW, Γ point, dipole correction) then relaxed it for up to 12 steps, towards 0.12 eV/Å. Atoms tagged 0 stayed where the potentials put them, and those tagged 2 moved as one body. The undoped stacks' and crystalline oxides' values were calculated beforehand in the DFT code, with the same PAW files. A threshold shift is the vacuum step of a blank, which is the same stack with a layer of HfO₂, less this stack's.", "check_against_measurements": "This method missed its check: for six elements, differences between mean shifts were 0.32 V off, where 0.25 was allowed and predicting no change gives 0.44. That supports a large change's direction, and not its size. The other quantities are unchecked. No measured shift was compared for Lu. Measured with Ti alone, in other stacks: about +0.25 V for 1 nm of its oxide (Maeng et al., Applied Physics Letters 96, 082905, 2010).", "limits": "There is no silicon channel, gate metal or fixed charge, and the layer was put at the interface by hand. The potentials have no explicit long-range electrostatics. PET-MAD's energies favour large dipoles more than r²SCAN's do, so it probably exaggerates differences between layers. The slab's free faces can set its gap. The melt's height is fixed by an assumed volume for each oxide, which the added thickness mostly repeats.", "note": "This is one small glass. Its step scatters from glass to glass by 0.6 to 1.2 V, depending on the layer, so only the mean of many is a prediction. A state's shares are as the DFT code divides it among the atoms, and another division would give other shares.", "zero_of_the_shifts": "The blank only adds HfO₂ to HfO₂, which should shift nothing, yet its vacuum step lies 0.26 ± 0.05 V from that of the stack with no layer, for an unknown cause. So the zero of these shifts is unsure by about that much, and those from the blank were mostly more negative than the measured ones. This layer's mean shift is negative from the blank and positive from the stack with no layer, so the calculation doesn't show which way it moves a threshold.", "threshold_shift_of_all_cells_V": {"mean": -0.128, "standard_error": 0.069, "cells": 127, "mean_from_the_stack_with_no_layer": 0.135}, "r2SCAN": {"vacuum_step_hafnia_less_silica_eV": -0.765, "slab_gap_eV": 2.945, "highest_filled_state_shares": {"Si": 0.0, "O": 0.93, "Hf": 0.05, "Lu": 0.02, "Ti": 0.0}, "lowest_empty_state_shares": {"Si": 0.0, "O": 0.19, "Hf": 0.02, "Lu": 0.01, "Ti": 0.78}, "threshold_shift_V": -0.482, "largest_force_left_eV_per_angstrom": 0.12, "dopants": {"Lu": {"effective_coordination_number": 5.33, "oxygen_bond_angstrom": 2.228, "share_of_its_oxygens_on_Si": 0.26, "share_of_its_oxygens_on_Hf": 0.58}, "Ti": {"effective_coordination_number": 4.38, "oxygen_bond_angstrom": 1.884, "share_of_its_oxygens_on_Si": 0.29, "share_of_its_oxygens_on_Hf": 0.47}}, "Si_O_Si_bridges": 44, "oxygens_on_one_Si": 8, "O_O_bonds": 0}, "structure_from_the_learned_potentials": {"cell_angstrom": [10.5, 10.5, 29.0], "elements": "Si O O O O O O Si O Si O O Si O Si Si O O O O O O O Si O Si Si Si O Si O O Si O Si O O O Si Si O O O O O O Si Si O O O O O O Si Si O O O O O Si Si O O O O Si O Si O Si Hf O O Hf O O Hf Hf Hf O O Hf O O Hf O O O O O O Hf Hf O O Hf O O O O O O O O Hf O O Hf O O Hf Hf O O Hf O O O O O O Hf O Hf O O O Hf O O O Hf Hf Hf Hf O O O O O Hf Hf Lu O O O O O Lu O O Ti O O O O O O Lu Ti O Ti Ti Lu", "tags": "1110101010101110100110010101011000111110100101100001110011010011010000012111122211122211212122121112111211122212212212112221211112122121212122221111111111111111111111", "positions_angstrom": [[8.66, 0.969, 14.888], [0.196, 0.531, 10.93], [7.274, 1.832, 14.654], [4.388, 4.452, 6.243], [0.317, 8.484, 11.854], [7.135, 4.186, 6.176], [2.565, 10.2, 11.585], [8.097, 5.47, 6.551], [8.618, 9.798, 14.771], [2.338, 1.19, 5.987], [4.624, 1.372, 11.828], [5.652, 2.505, 7.62], [5.716, 7.503, 9.823], [7.098, 6.651, 9.932], [9.106, 4.555, 11.63], [0.326, 8.301, 8.612], [8.188, 8.304, 11.926], [5.387, 7.601, 8.221], [7.51, 8.94, 7.154], [6.941, 0.162, 12.175], [10.007, 1.466, 14.174], [2.685, 3.723, 7.955], [7.8, 0.941, 7.745], [0.588, 2.149, 11.037], [9.202, 10.196, 5.599], [6.207, 1.499, 11.581], [0.176, 9.542, 5.93], [6.432, 3.1, 14.039], [9.549, 5.746, 5.85], [3.16, 1.228, 11.282], [9.822, 6.085, 11.366], [5.148, 8.707, 5.959], [6.307, 1.23, 8.392], [0.181, 9.492, 7.544], [1.128, 9.679, 10.998], [9.034, 1.259, 16.459], [9.541, 8.098, 9.607], [4.712, 6.838, 10.953], [7.361, 5.208, 9.27], [5.132, 10.328, 6.215], [8.692, 4.607, 13.16], [1.743, 5.409, 6.015], [5.978, 4.854, 8.457], [0.917, 2.626, 9.522], [0.517, 6.892, 7.822], [3.319, 1.636, 9.709], [4.548, 7.128, 12.598], [0.481, 6.482, 6.248], [0.49, 7.967, 5.462], [2.345, 2.781, 5.53], [3.814, 0.568, 5.67], [2.357, 0.42, 15.823], [1.475, 8.884, 9.617], [10.059, 3.253, 11.544], [2.765, 4.144, 6.385], [6.256, 7.944, 6.89], [6.46, 1.535, 9.969], [6.104, 8.972, 10.401], [8.501, 5.274, 8.127], [6.652, 2.82, 12.41], [6.557, 0.323, 5.552], [7.849, 10.387, 6.483], [6.747, 9.085, 11.902], [7.91, 7.033, 15.841], [1.267, 0.123, 5.358], [7.966, 4.338, 10.486], [5.297, 0.058, 7.841], [2.272, 2.344, 8.7], [1.971, 1.234, 7.571], [5.749, 4.013, 7.066], [7.004, 6.656, 6.271], [9.474, 7.698, 11.175], [10.043, 2.2, 23.207], [4.828, 0.059, 19.019], [6.93, 3.946, 19.842], [0.643, 5.974, 19.56], [2.16, 0.478, 19.923], [3.645, 3.948, 23.634], [2.202, 7.447, 22.112], [4.793, 5.697, 23.2], [3.091, 4.192, 18.079], [5.55, 7.6, 18.198], [4.531, 1.378, 16.762], [10.041, 5.699, 23.216], [6.043, 5.698, 21.615], [6.085, 0.447, 23.581], [0.769, 2.016, 19.515], [1.591, 4.015, 19.865], [8.893, 7.45, 23.642], [6.81, 4.522, 14.804], [8.896, 0.456, 23.642], [4.35, 0.356, 14.117], [8.894, 3.948, 23.637], [4.791, 9.194, 23.206], [0.804, 9.31, 19.471], [0.792, 9.192, 21.63], [1.976, 5.947, 15.127], [8.226, 3.885, 17.888], [9.673, 6.781, 14.055], [0.836, 3.95, 23.58], [7.298, 7.372, 19.978], [6.952, 5.526, 17.692], [9.942, 0.358, 20.07], [3.32, 9.196, 21.818], [9.964, 7.783, 19.335], [2.383, 4.896, 12.886], [1.878, 7.452, 16.577], [8.572, 2.2, 21.818], [0.836, 0.449, 23.58], [7.458, 7.449, 22.108], [7.14, 2.132, 17.969], [3.644, 7.447, 23.633], [10.043, 9.198, 23.217], [5.957, 5.802, 19.472], [8.571, 9.201, 21.831], [3.317, 5.698, 21.817], [8.758, 0.666, 18.405], [0.799, 2.198, 21.625], [2.36, 3.012, 15.077], [7.231, 0.445, 19.981], [0.791, 5.702, 21.628], [3.323, 2.196, 21.824], [6.085, 3.954, 23.58], [5.849, 2.007, 19.48], [3.645, 0.445, 23.636], [6.208, 9.136, 19.339], [1.909, 2.376, 17.794], [4.114, 2.686, 19.0], [4.128, 5.356, 19.268], [7.459, 0.45, 22.114], [1.869, 7.505, 20.072], [8.57, 5.7, 21.827], [6.084, 7.444, 23.576], [8.469, 7.239, 17.99], [7.456, 3.95, 22.108], [3.091, 0.526, 17.905], [4.791, 2.197, 23.213], [7.853, 9.278, 18.081], [6.045, 2.204, 21.63], [1.696, 5.833, 17.843], [0.835, 7.45, 23.59], [6.046, 9.193, 21.623], [2.207, 3.947, 22.108], [2.208, 0.446, 22.109], [1.243, 6.637, 13.25], [0.359, 0.374, 17.915], [5.714, 8.302, 12.899], [9.186, 4.325, 16.125], [4.067, 4.905, 16.451], [1.983, 2.167, 11.894], [0.698, 1.755, 15.932], [2.231, 9.068, 17.913], [10.16, 7.762, 16.83], [3.846, 1.67, 15.159], [1.021, 8.454, 14.833], [3.718, 7.948, 15.86], [4.814, 3.118, 14.288], [9.33, 5.447, 18.715], [3.065, 7.778, 12.816], [4.736, 6.042, 13.803], [3.056, 9.318, 14.375], [9.557, 8.245, 15.142], [9.542, 2.681, 18.812], [8.489, 5.368, 14.846], [3.165, 4.605, 14.427], [5.398, 6.488, 16.072]]}, "structure_after_r2SCAN": {"cell_angstrom": [10.5, 10.5, 29.0], "elements": "Si O O O O O O Si O Si O O Si O Si Si O O O O O O O Si O Si Si Si O Si O O Si O Si O O O Si Si O O O O O O Si Si O O O O O O Si Si O O O O O Si Si O O O O Si O Si O Si Hf O O Hf O O Hf Hf Hf O O Hf O O Hf O O O O O O Hf Hf O O Hf O O O O O O O O Hf O O Hf O O Hf Hf O O Hf O O O O O O Hf O Hf O O O Hf O O O Hf Hf Hf Hf O O O O O Hf Hf Lu O O O O O Lu O O Ti O O O O O O Lu Ti O Ti Ti Lu", "tags": "1110101010101110100110010101011000111110100101100001110011010011010000012111122211122211212122121112111211122212212212112221211112122121212122221111111111111111111111", "positions_angstrom": [[8.677, 0.96, 14.751], [0.194, 0.527, 10.916], [7.299, 1.857, 14.586], [4.388, 4.452, 6.243], [0.304, 8.479, 11.821], [7.135, 4.186, 6.176], [2.555, 10.196, 11.592], [8.097, 5.47, 6.551], [8.603, 9.817, 14.506], [2.338, 1.19, 5.987], [4.626, 1.33, 11.809], [5.652, 2.505, 7.62], [5.738, 7.516, 9.813], [7.117, 6.659, 9.91], [9.103, 4.555, 11.602], [0.326, 8.301, 8.612], [8.177, 8.291, 11.9], [5.387, 7.601, 8.221], [7.51, 8.94, 7.154], [6.966, 0.181, 12.147], [10.021, 1.544, 14.091], [2.685, 3.723, 7.955], [7.8, 0.941, 7.745], [0.585, 2.146, 11.03], [9.202, 10.196, 5.599], [6.205, 1.504, 11.567], [0.176, 9.542, 5.93], [6.444, 3.125, 13.995], [9.549, 5.746, 5.85], [3.16, 1.221, 11.264], [9.813, 6.082, 11.312], [5.148, 8.707, 5.959], [6.307, 1.23, 8.392], [0.181, 9.492, 7.544], [1.12, 9.676, 10.988], [9.056, 1.095, 16.331], [9.529, 8.117, 9.585], [4.733, 6.841, 10.921], [7.361, 5.206, 9.267], [5.132, 10.328, 6.215], [8.679, 4.61, 13.12], [1.743, 5.409, 6.015], [5.978, 4.854, 8.457], [0.916, 2.62, 9.512], [0.517, 6.892, 7.822], [3.324, 1.63, 9.696], [4.551, 7.158, 12.552], [0.481, 6.482, 6.248], [0.49, 7.967, 5.462], [2.345, 2.781, 5.53], [3.814, 0.568, 5.67], [2.331, 0.496, 15.71], [1.483, 8.882, 9.607], [10.062, 3.26, 11.517], [2.765, 4.144, 6.385], [6.256, 7.944, 6.89], [6.458, 1.543, 9.958], [6.132, 8.991, 10.366], [8.501, 5.274, 8.127], [6.627, 2.846, 12.363], [6.557, 0.323, 5.552], [7.849, 10.387, 6.483], [6.758, 9.106, 11.876], [7.888, 7.115, 15.724], [1.267, 0.123, 5.358], [7.955, 4.322, 10.471], [5.297, 0.058, 7.841], [2.272, 2.344, 8.7], [1.971, 1.234, 7.571], [5.749, 4.013, 7.066], [7.004, 6.656, 6.271], [9.461, 7.692, 11.148], [10.039, 2.315, 23.104], [4.809, 0.212, 18.965], [6.984, 4.079, 19.75], [0.619, 6.095, 19.467], [2.182, 0.573, 19.829], [3.641, 4.064, 23.53], [2.199, 7.563, 22.009], [4.79, 5.812, 23.097], [3.103, 4.374, 18.005], [5.618, 7.772, 18.036], [4.486, 1.463, 16.765], [10.037, 5.814, 23.112], [6.039, 5.813, 21.512], [6.081, 0.562, 23.478], [0.802, 2.135, 19.411], [1.606, 4.143, 19.763], [8.89, 7.566, 23.539], [6.817, 4.544, 14.751], [8.893, 0.571, 23.538], [4.418, 0.384, 14.135], [8.89, 4.063, 23.534], [4.788, 9.31, 23.102], [0.788, 9.403, 19.389], [0.789, 9.308, 21.527], [1.951, 5.982, 15.039], [8.216, 4.026, 17.858], [9.685, 6.788, 13.964], [0.832, 4.066, 23.477], [7.264, 7.495, 19.88], [6.924, 5.636, 17.588], [9.955, 0.488, 19.954], [3.317, 9.311, 21.715], [9.953, 7.909, 19.196], [2.432, 4.918, 12.806], [1.827, 7.518, 16.456], [8.568, 2.316, 21.715], [0.833, 0.564, 23.477], [7.454, 7.565, 22.005], [7.19, 2.235, 17.881], [3.641, 7.562, 23.529], [10.04, 9.314, 23.114], [5.94, 5.927, 19.37], [8.568, 9.317, 21.728], [3.313, 5.813, 21.713], [8.76, 0.783, 18.306], [0.796, 2.314, 21.521], [2.371, 3.078, 15.019], [7.255, 0.547, 19.881], [0.787, 5.817, 21.525], [3.32, 2.312, 21.72], [6.082, 4.069, 23.477], [5.851, 2.11, 19.372], [3.642, 0.561, 23.533], [6.209, 9.273, 19.244], [2.028, 2.463, 17.744], [4.267, 3.082, 18.999], [4.079, 5.698, 19.096], [7.455, 0.566, 22.01], [1.849, 7.621, 19.971], [8.566, 5.816, 21.724], [6.081, 7.559, 23.473], [8.436, 7.371, 17.868], [7.452, 4.066, 22.005], [3.017, 0.526, 17.807], [4.788, 2.313, 23.109], [7.87, 9.39, 17.999], [6.042, 2.319, 21.527], [1.634, 5.939, 17.738], [0.831, 7.565, 23.487], [6.042, 9.309, 21.52], [2.203, 4.062, 22.004], [2.204, 0.562, 22.006], [1.26, 6.63, 13.159], [0.468, 0.51, 17.836], [5.697, 8.346, 12.854], [9.182, 4.414, 16.072], [4.064, 5.015, 16.346], [1.99, 2.165, 11.874], [0.68, 1.855, 15.892], [2.195, 9.103, 17.808], [10.134, 7.839, 16.694], [3.859, 1.72, 15.132], [1.001, 8.511, 14.704], [3.67, 8.027, 15.729], [4.826, 3.151, 14.246], [9.297, 5.584, 18.656], [3.064, 7.797, 12.734], [4.755, 6.086, 13.752], [3.03, 9.402, 14.247], [9.556, 8.293, 14.988], [9.637, 2.783, 18.556], [8.47, 5.428, 14.791], [3.184, 4.646, 14.378], [5.39, 6.619, 15.974]]}, "run_times": ["melt and quench of 2 cells with the learned potential PET-MAD, 64 runs (166 atoms): 2,174 to 5,168 s each on 4 vCPUs (AMD EPYC, Intel Xeon).", "r²SCAN relaxation, 128 runs (166 atoms): 127 to 1,199 s each on 16 vCPUs (AMD EPYC, Intel Xeon).", "HSE06 single point, 3 runs (166 atoms): 508 to 997 s each on 16 vCPUs (AMD EPYC, Intel Xeon)."]}